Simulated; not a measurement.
{"formula": "IrAsS", "space_group": "Pmn2_1", "property": "elastic stiffness", "method": {"name": "r²SCAN, from the stresses under strains of about 1% with the atoms relaxed, at 0 K", "program": "dft", "known_error": "In our tests of r²SCAN on semiconductors and insulators without moments, the bulk modulus was typically 6% from the measured one (167 crystals), and the shear modulus 4%, mostly too high (57)."}, "notes": ["The constants are the independent ones, in Voigt's notation, with x along a and y in the plane of a and b.", "The first three moduli are a polycrystal's, as Hill's means of Reuss's and Voigt's bounds, and they give the sound speeds and the Debye temperature. The hydrostatic bulk modulus is a single crystal's, in the limit of zero pressure. The minimum conductivity is Cahill's estimate of what vibrations alone would carry in the same solid fully disordered, at high temperature, and isn't the crystal's.", "An elastically stable crystal can still have unstable vibrations.", "The values leave out spin–orbit coupling.", "The remaining notes are on the crystal's structure and ground state.", "The gap in r²SCAN is typically 20 to 30% too narrow, by our tests."], "values": {"bulk_modulus_GPa": 173, "shear_modulus_GPa": 106, "young_modulus_GPa": 264, "poisson_ratio": 0.25, "elastically_stable": true, "elastic_constants_GPa": {"C11": 306, "C12": 139, "C13": 76.0, "C22": 263, "C23": 83.6, "C33": 393, "C44": 126, "C55": 75.3, "C66": 132}, "density_g_per_cm3": 9.79, "hydrostatic_bulk_modulus_GPa": 172, "bulk_modulus_bounds_GPa": [172, 173], "shear_modulus_bounds_GPa": [101, 111], "universal_anisotropy_index": 0.5, "bulk_over_shear_modulus": 1.63, "young_moduli_along_x_y_z_GPa": [229, 193, 362], "linear_compressibilities_along_x_y_z_per_TPa": [1.79, 2.31, 1.7], "longitudinal_sound_speed_km_per_s": 5.66, "transverse_sound_speed_km_per_s": 3.29, "mean_sound_speed_km_per_s": 3.65, "debye_temperature_K": 423, "minimum_lattice_thermal_conductivity_W_per_m_K": 1.0}, "measured": ["Measured on IrAsS (pyrite-type derivative): density 10.23 g/cm³ (298 K, X-ray density).", "Measured on IrAsS (pyrite type, Pa-3): density 10.23 g/cm³ (298 K, X-ray density)."], "structure": {"cell": {"a": 3.707, "b": 4.712, "c": 5.813}, "sites": [["Ir", "2a", 0, 0.246, 0], ["As", "2a", 0, 0.4565, 0.3793], ["S", "2a", 0, 0.0562, 0.6189]], "relaxed_in": "r²SCAN", "starting_structure": "a calculated one from the Open Quantum Materials Database"}, "ground_state": {"method": "r²SCAN", "program": "dft", "energy_above_hull_meV_per_atom": 39, "magnetic_order": "none"}, "notes_on_the_results": {"notes": ["The remaining notes are on the crystal's structure and ground state.", "The crystal lies 39 meV per atom above another structure of this formula, one built by analogy with a form of IrSbS, in space group Pca2_1."]}, "run_times": {"this_property": ["r²SCAN relaxation in a fixed cell for the elastic constants, 6 runs (6 atoms, 180 k-points): from 27 s (4 steps) to 34 s (5 steps) on 4 vCPUs (Intel Xeon), summing to 3.1 min."]}}